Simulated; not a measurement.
{"formula": "CaAu4Ge2", "space_group": "C2/m", "property": "plasma frequency and Fermi velocity", "method": {"name": "r²SCAN", "program": "The DFT code and BoltzTraP2 26.3.1", "known_error": "In our tests on 28 metals, its plasma frequencies missed the measured ones by 13% in the median and were mostly too high, most of all in the magnets Fe and FeSn, at 1.7 and 2.6 times the measured."}, "notes": ["BoltzTraP2 interpolated the bands from 1050 irreducible k-points. The sums over the Fermi surface are at 300 K, without spin–orbit coupling. The plasma frequency is Drude's, unscreened. All electrons are taken to have one mean free path λ, which isn't calculated. Correlations that make electrons heavier are left out."], "values": {"plasma_frequency_eV": 4.14, "rms_fermi_velocity_1e5_m_per_s": 8.68, "resistivity_times_mean_free_path_1e-16_ohm_m2": 26.1, "lowest_plasma_frequency_eV": 3.06, "highest_plasma_frequency_eV": 4.98, "resistivity_times_mean_free_path_along_best_axis_1e-16_ohm_m2": 19.5, "resistivity_times_mean_free_path_along_worst_axis_1e-16_ohm_m2": 42.1}, "structure": {"cell": {"a": 7.576, "b": 5.935, "c": 6.685, "beta": 106.25}, "sites": [["Ca", "2a", 0, 0, 0], ["Au", "8j", 0.1674, 0.2449, 0.6701], ["Ge", "4i", 0.4541, 0, 0.8009]], "relaxed_in": "r²SCAN", "starting_structure": "a calculated one from the Alexandria database"}, "ground_state": {"method": "r²SCAN", "program": "dft", "energy_above_hull_meV_per_atom": 31, "magnetic_order": "none"}, "notes_on_the_results": {"notes": ["The plasma frequency is 4.98 eV at 5° from a, 4.16 along b and 3.06 at 5° from the normal to the ab plane, with a root mean square of 4.14. On their own k-mesh, these sums have 0.18 states per eV and atom at the Fermi level.", "The resistivity times λ is 19.5 × 10⁻¹⁶ Ω m² at 6° from a, 25.1 along b and 42.1 at 6° from the normal to the ab plane, with a harmonic mean of 26.1."]}, "run_times": {"this_property": ["r²SCAN single point with band energies, 5 runs (7 atoms, 320 k-points): from 9 s (bands at 138 k-points) to 20 s (bands at 1,050 k-points) on 16 vCPUs (AMD EPYC), summing to 65 s.", "BoltzTraP2, band interpolation and Boltzmann transport, 3 runs (7 atoms, 3 bands): from 6 s (138 irreducible k-points) to 9 s (1,050 irreducible k-points) on 4 vCPUs (AMD EPYC), summing to 23 s.", "Together these used 19 vCPU-minutes."]}}